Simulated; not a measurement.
{"formula": "C15H10N4O2", "space_group": "P-1", "property": "Bader charges", "method": {"name": "r²SCAN+rVV10, with Bader's analysis of the density", "program": "our DFT code", "known_error": "In our tests on over 100 crystals, our DFT code's and VASP's mean charges of an element differed by 0.01 e in the median, and by about 0.3 e at most, in perchlorates, where our DFT code's match a calculation with all the electrons."}, "notes": ["Sites are numbered by element in the order of the structure's list, and are given only where an element's atoms differ by 0.05 e or more.", "A Bader charge is not an oxidation state: in a salt it's usually smaller, and in an alloy it also counts how the atoms share the space.", "Our own script averages the atoms' charges, and gives any maximum of the density on a bond between two like atoms of a non-metal or metalloid to those atoms.", "The remaining notes are on the crystal's structure and ground state.", "In a crystal of molecules, the gap in r²SCAN+rVV10 was typically 35 to 45% narrower than by G₀W₀ in our tests."], "structure": {"cell": {"a": 5.619, "b": 8.001, "c": 13.276, "alpha": 74.92, "beta": 88.02, "gamma": 91.05}, "sites": [["C", "2i", 0.0299, 0.1594, 0.063], ["C", "2i", 0.0488, 0.6218, 0.094], ["C", "2i", 0.0767, 0.5404, 0.6999], ["C", "2i", 0.1291, 0.4136, 0.2524], ["C", "2i", 0.1611, 0.3321, 0.8603], ["C", "2i", 0.1947, 0.4941, 0.1496], ["C", "2i", 0.2211, 0.4144, 0.7559], ["C", "2i", 0.2473, 0.0175, 0.6222], ["C", "2i", 0.2547, 0.1563, 0.5337], ["C", "2i", 0.274, 0.823, 0.8483], ["C", "2i", 0.3125, 0.1982, 0.9194], ["C", "2i", 0.3604, 0.7536, 0.4222], ["C", "2i", 0.364, 0.8927, 0.3339], ["C", "2i", 0.4382, -0.0043, 0.6873], ["C", "2i", 0.4495, 0.2715, 0.5114], ["H", "2i", 0.1243, 0.6047, 0.6191], ["H", "2i", 0.0953, 0.9286, 0.6413], ["H", "2i", 0.1059, 0.1737, 0.4825], ["H", "2i", 0.2411, 0.3132, 0.2957], ["H", "2i", 0.2083, 0.6639, 0.4378], ["H", "2i", 0.2185, 0.9139, 0.2809], ["H", "2i", 0.335, 0.0165, 0.0617], ["H", "2i", 0.355, 0.4607, 0.1122], ["H", "2i", 0.3814, 0.3757, 0.7213], ["H", "2i", 0.4531, 0.3803, 0.4426], ["O", "2i", 0.4479, 0.8538, 0.7739], ["O", "2i", 0.4998, 0.155, 0.883], ["N", "2i", 0.0725, 0.9148, 0.8446], ["N", "2i", 0.1029, 0.7112, 0.9917], ["N", "2i", 0.2342, 0.1174, 0.0198], ["N", "2i", 0.305, 0.6979, 0.9338]], "relaxed_in": "r²SCAN+rVV10", "starting_structure": "a measured one from the Crystallography Open Database"}, "values": {"mean_charges_e": {"C": 0.37, "H": 0.12, "O": -1.22, "N": -1.07}, "charges_of_unlike_sites_e": {"C1": 1.65, "C2": 0.4, "C3": -0.03, "C4": -0.03, "C5": 0.01, "C6": 0.02, "C7": -0.01, "C8": 0.01, "C9": -0.03, "C10": 1.72, "C11": 1.47, "C12": -0.04, "C13": 0.0, "C14": 0.43, "C15": -0.04, "H1": 0.04, "H2": 0.07, "H3": 0.04, "H4": 0.07, "H5": 0.04, "H6": 0.12, "H7": 0.55, "H8": 0.13, "H9": 0.1, "H10": 0.04, "N1": -1.21, "N2": -0.98, "N3": -1.37, "N4": -0.72}, "mean_basin_volumes_Å3": {"C": 9.7, "H": 6.0, "O": 14.7, "N": 13.0}}, "ground_state": {"method": "r²SCAN+rVV10", "program": "our DFT code", "energy_above_hull_meV_per_atom": 234, "magnetic_order": "none"}, "notes_on_the_results": {"notes": ["The remaining notes are on the crystal's structure and ground state.", "Its volume ends 7% smaller than in the measured structure from which it began. The calculation leaves out thermal and zero-point expansion."]}, "run_times": {"this_property": ["Our DFT code, r²SCAN+rVV10 single point with Bader charges (62 atoms, 80 k-points): 27 s on 16 vCPUs (AMD EPYC)."]}}